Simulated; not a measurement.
{"material": "amorphous Ti₀.₉Si₀.₁O₂ on GaN", "family": "amorphous insulators on GaN and silicon carbide", "design": {"channel": "GaN", "host": "Ti", "guest": "Si", "share": 0.1, "nitrogen": 0}, "what": "one cell of amorphous Ti₀.₉Si₀.₁O₂", "formula": "Ti32O72Si4", "method": "Quenched from the melt with the learned potential PET-MAD, which also gave the vibrations, and relaxed with its cell in r²SCAN (our DFT code). The gap with vibrations is from one snapshot, so its difference from the gap at rest is noisy. A gap is at Γ. It passes over one filled level for every 20 anions, and up to as many empty ones that are spread over fewer than ten atoms. The number of empty levels that are passed over is 0 in r²SCAN, 0 in HSE06, and in dielectric-dependent PBE0 0 at rest and 2 in the snapshot. So those four gaps may not all end on the same level. With no empty level passed over in each, and the same filled ones, the gaps would be 3.40, 4.60, 5.42 and 5.27 eV. Our DFT code is version 0.2.0, and VASP is version 6.6.1, in our patched build r10. PET-MAD gives forces in two ways, as the gradient of its energy and by a quicker direct prediction, which needn't agree with it. This cell was quenched with the gradient, and the glasses in the method's own check against measurements with the direct forces. The optical permittivity is from r²SCAN in VASP.", "check_against_measurements": {"summary": "Barriers for holes were compared with 18 photoemission values from three groups, mostly of simple oxides on GaN. A change of insulator within one group's values was 0.63 eV off, against 1.03 eV for predicting no change, but among the metal oxides alone it was hardly better than predicting no change. Barriers for electrons failed the same check (1.6 eV off, no better than no change), and oxynitrides, the interface's own dipole and the other properties are unchecked.", "properties": {"barrier for holes": {"bar": "missed, with an error in a change of 0.63 eV, where 0.5 was allowed and predicting no change gives 1.03", "least_change_taken_as_resolved": "0.65 eV"}}, "failed": {"barrier for electrons": "an error in a change of 1.63 eV, against a bar of 0.50 and 1.60 for predicting no change"}}, "known_limit": "Against 12 measured cases on GaN and SiC, ten of this method's conduction edges were within about 0.8 eV, as often high as low. MgO's was about 3 eV too low, and that of an oxide of Al and Ti 1.5 eV too high. So a change in the barrier for electrons between insulators was no better than predicting none.", "caveats": ["By our own rule, a cell is partly crystallised if its cations' strongest Bragg peak is over half a perfect crystal's. Glassy ones have 0.15 to 0.4 of it, and some lie between.", "The hybrid's gaps of these glasses can miss those of real films by about 2 eV either way. Silica's is 9.9 eV against a measured 8.9 (Afanas'ev and Stesmans, 2000), and MgO's barriers on GaN are 2.3 eV for holes and 0.1 for electrons, against a measured 1.2 and 2.8 (Supardan and colleagues, 2019)."], "quench_ps": 14.4, "partly_crystallised": false, "density_g_cm3": 2.877, "optical_permittivity_zz": 3.914, "gap_ev": {"r2scan": 3.405, "hse06": 4.598, "dielectric_dependent_pbe0": 5.418, "dielectric_dependent_pbe0_with_vibrations": 5.493}, "cations": {"Si": {"anions_around": 4.0, "median_bond_angstrom": 1.625}, "Ti": {"anions_around": 5.094, "median_bond_angstrom": 1.884}}, "largest_force_left_ev_angstrom": 0.021, "structure_from_learned_potential": {"lattice_angstrom": [[11.696, 0.0, 0.0], [0.0, 11.696, 0.0], [0.0, 0.0, 11.696]], "sites_fractional": [["Ti", 0.6629, 0.9913, 0.7144], ["Si", 0.8348, 0.9277, 0.528], ["Ti", 0.0507, 0.3356, 0.4292], ["O", 0.8648, 0.497, 0.9639], ["Ti", 0.0412, 0.3288, 0.1502], ["O", 0.527, 0.6349, 0.0416], ["Ti", 0.3907, 0.6007, 0.9682], ["O", 0.7232, 0.2191, 0.1228], ["O", 0.8603, 0.0358, 0.9994], ["O", 0.2601, 0.8877, 0.8831], ["O", 0.9168, 0.6562, 0.1267], ["Ti", 0.9428, 0.0607, 0.3169], ["O", 0.1272, 0.0755, 0.8462], ["O", 0.4299, 0.6996, 0.5812], ["O", 0.5157, 0.6092, 0.3773], ["O", 0.8767, 0.4048, 0.184], ["O", 0.1962, 0.2944, 0.4773], ["O", 0.5197, 0.9001, 0.6964], ["Si", 0.404, 0.6676, 0.4498], ["Ti", 0.5384, 0.2526, 0.5868], ["Si", 0.0041, 0.502, 0.9406], ["Ti", 0.5555, 0.618, 0.2109], ["O", 0.4936, 0.7966, 0.8717], ["O", 0.4536, 0.2611, 0.1136], ["Ti", 0.8184, 0.5333, 0.1231], ["O", 0.8685, 0.3475, 0.4049], ["O", 0.1117, 0.8339, 0.0719], ["Ti", 0.1685, 0.1693, 0.9602], ["Ti", 0.1559, 0.9493, 0.7579], ["O", 0.7258, 0.9037, 0.4413], ["O", 0.8409, 0.9707, 0.237], ["O", 0.6359, 0.6637, 0.701], ["O", 0.4168, 0.6049, 0.8129], ["O", 0.3265, 0.359, 0.2975], ["O", 0.357, 0.7668, 0.3694], ["Ti", 0.4449, 0.2397, 0.8668], ["O", 0.2208, 0.0475, 0.0465], ["Ti", 0.0121, 0.3525, 0.6992], ["O", 0.4477, 0.3557, 0.483], ["Ti", 0.8126, 0.3791, 0.5526], ["Ti", 0.8648, 0.179, 0.0376], ["O", 0.4725, 0.1544, 0.4771], ["O", 0.3177, 0.9615, 0.6999], ["O", 0.8157, 0.2665, 0.9178], ["O", 0.7043, 0.6051, 0.2114], ["Ti", 0.6016, 0.3229, 0.1281], ["Ti", 0.4267, 0.0192, 0.5792], ["O", 0.8911, 0.8169, 0.9324], ["O", 0.8803, 0.8179, 0.5988], ["O", 0.3236, 0.5535, 0.4374], ["O", 0.1019, 0.0051, 0.6211], ["Ti", 0.2249, 0.074, 0.2052], ["O", 0.6481, 0.3398, 0.2781], ["O", 0.0498, 0.8364, 0.7686], ["O", 0.2855, 0.1106, 0.5358], ["O", 0.0063, 0.4228, 0.5577], ["O", 0.019, 0.1798, 0.4421], ["O", 0.4432, 0.9358, 0.4591], ["O", 0.5635, 0.1009, 0.6453], ["O", 0.3329, 0.4696, 0.0324], ["O", 0.4839, 0.4739, 0.2073], ["Ti", 0.3378, 0.2307, 0.4265], ["O", 0.1988, 0.2522, 0.1346], ["O", 0.7725, 0.1371, 0.3539], ["Ti", 0.8992, 0.7884, 0.7515], ["Ti", 0.7069, 0.994, 0.3165], ["Ti", 0.7191, 0.3851, 0.9127], ["O", 0.3219, 0.1382, 0.3045], ["O", 0.0651, 0.4451, 0.053], ["O", 0.3218, 0.7247, 0.033], ["O", 0.2939, 0.2564, 0.9175], ["O", 0.0221, 0.2231, 0.0099], ["O", 0.4477, 0.0874, 0.8566], ["Ti", 0.7919, 0.2789, 0.2809], ["Ti", 0.1305, 0.1399, 0.5582], ["Ti", 0.2596, 0.872, 0.0423], ["O", 0.7854, 0.0197, 0.62], ["O", 0.6647, 0.8627, 0.0315], ["O", 0.0898, 0.0407, 0.2639], ["O", 0.0506, 0.6324, 0.9335], ["O", 0.082, 0.3854, 0.288], ["O", 0.5616, 0.9806, 0.2683], ["O", 0.93, 0.2017, 0.2045], ["O", 0.7724, 0.5255, 0.58], ["O", 0.1045, 0.2329, 0.6805], ["O", 0.4249, 0.93, 0.0175], ["Ti", 0.3327, 0.3502, 0.1358], ["Ti", 0.9937, 0.7443, 0.0242], ["Si", 0.744, 0.5764, 0.7057], ["Ti", 0.52, 0.8103, 0.0367], ["O", 0.6795, 0.0411, 0.8569], ["O", 0.4621, 0.2893, 0.7219], ["O", 0.7033, 0.4711, 0.7866], ["O", 0.0405, 0.4342, 0.8273], ["O", 0.305, 0.9309, 0.2091], ["O", 0.6819, 0.4457, 0.0591], ["Ti", 0.4112, 0.937, 0.837], ["Ti", 0.4953, 0.7132, 0.7242], ["O", 0.5064, 0.7768, 0.2018], ["O", 0.5788, 0.306, 0.9348], ["Ti", 0.4299, 0.8902, 0.3009], ["O", 0.866, 0.3108, 0.6833], ["Ti", 0.7644, 0.9273, 0.9331], ["Ti", 0.4268, 0.4593, 0.3689], ["O", 0.757, 0.8637, 0.7808], ["O", 0.8583, 0.6382, 0.7544], ["O", 0.6754, 0.3085, 0.5523], ["O", 0.9358, 0.9754, 0.4464]]}, "structure_after_r2scan": {"lattice_angstrom": [[11.489, -0.353, 0.021], [-0.353, 12.073, 0.067], [0.021, 0.067, 11.647]], "sites_fractional": [["Ti", 0.6601, 0.9904, 0.7136], ["Si", 0.8277, 0.9299, 0.5251], ["Ti", 0.0532, 0.3349, 0.4263], ["O", 0.8651, 0.4973, 0.9584], ["Ti", 0.055, 0.3361, 0.1414], ["O", 0.5308, 0.6426, 0.0493], ["Ti", 0.3971, 0.6071, 0.9639], ["O", 0.7275, 0.2033, 0.1203], ["O", 0.8733, 0.0406, 0.9901], ["O", 0.2579, 0.8837, 0.8862], ["O", 0.9127, 0.652, 0.1219], ["Ti", 0.9373, 0.0686, 0.3153], ["O", 0.1345, 0.0724, 0.8554], ["O", 0.427, 0.702, 0.5881], ["O", 0.518, 0.609, 0.3903], ["O", 0.8756, 0.4065, 0.1821], ["O", 0.1965, 0.2937, 0.4844], ["O", 0.5217, 0.8889, 0.7095], ["Si", 0.4038, 0.6599, 0.4597], ["Ti", 0.5441, 0.2442, 0.5775], ["Si", 0.0077, 0.5116, 0.9364], ["Ti", 0.5534, 0.6216, 0.2197], ["O", 0.4868, 0.7874, 0.8832], ["O", 0.453, 0.2716, 0.1153], ["Ti", 0.8137, 0.526, 0.1225], ["O", 0.8742, 0.347, 0.4035], ["O", 0.1072, 0.8355, 0.0752], ["Ti", 0.1787, 0.1712, 0.9641], ["Ti", 0.1558, 0.9556, 0.761], ["O", 0.7133, 0.9086, 0.4408], ["O", 0.8266, 0.9824, 0.2347], ["O", 0.6382, 0.6623, 0.6945], ["O", 0.4215, 0.6022, 0.8092], ["O", 0.3292, 0.3529, 0.3082], ["O", 0.3564, 0.7503, 0.3741], ["Ti", 0.4561, 0.2264, 0.8611], ["O", 0.2329, 0.0643, 0.0604], ["Ti", 0.0147, 0.3597, 0.7019], ["O", 0.4539, 0.3514, 0.4884], ["Ti", 0.8208, 0.3871, 0.5515], ["Ti", 0.8722, 0.1789, 0.0351], ["O", 0.4689, 0.1542, 0.4644], ["O", 0.317, 0.9639, 0.7012], ["O", 0.8289, 0.2727, 0.9206], ["O", 0.7003, 0.5908, 0.2138], ["Ti", 0.6117, 0.3018, 0.112], ["Ti", 0.411, 0.026, 0.5717], ["O", 0.885, 0.8164, 0.9316], ["O", 0.8697, 0.823, 0.595], ["O", 0.3221, 0.5434, 0.4563], ["O", 0.094, 0.0142, 0.6297], ["Ti", 0.223, 0.0421, 0.2136], ["O", 0.6513, 0.3363, 0.2625], ["O", 0.0451, 0.8417, 0.7685], ["O", 0.2786, 0.1175, 0.5416], ["O", 0.0109, 0.4208, 0.5566], ["O", 0.0164, 0.1806, 0.4397], ["O", 0.4178, 0.9357, 0.4571], ["O", 0.556, 0.09, 0.635], ["O", 0.3487, 0.4741, 0.0212], ["O", 0.4607, 0.4904, 0.2185], ["Ti", 0.3339, 0.2305, 0.4238], ["O", 0.2076, 0.2912, 0.1191], ["O", 0.7688, 0.1415, 0.3552], ["Ti", 0.8922, 0.7924, 0.748], ["Ti", 0.6966, 0.0023, 0.3186], ["Ti", 0.7324, 0.3851, 0.9058], ["O", 0.2997, 0.1376, 0.3043], ["O", 0.0671, 0.4564, 0.0481], ["O", 0.3116, 0.7144, 0.0369], ["O", 0.3062, 0.2495, 0.9035], ["O", 0.033, 0.2271, 0.0089], ["O", 0.4528, 0.0765, 0.8595], ["Ti", 0.7946, 0.2802, 0.2779], ["Ti", 0.1198, 0.1472, 0.5648], ["Ti", 0.2626, 0.8526, 0.0435], ["O", 0.7851, 0.02, 0.617], ["O", 0.6704, 0.8719, 0.0355], ["O", 0.0738, 0.0313, 0.2532], ["O", 0.0497, 0.642, 0.9291], ["O", 0.0889, 0.3863, 0.2871], ["O", 0.5492, 0.9798, 0.2673], ["O", 0.9341, 0.2101, 0.2012], ["O", 0.7716, 0.5243, 0.5768], ["O", 0.0886, 0.2338, 0.6872], ["O", 0.4252, 0.9204, 0.0239], ["Ti", 0.3482, 0.3713, 0.1421], ["Ti", 0.9883, 0.7448, 0.0205], ["Si", 0.7414, 0.5762, 0.7015], ["Ti", 0.526, 0.81, 0.0443], ["O", 0.6839, 0.0404, 0.8543], ["O", 0.4773, 0.2754, 0.7164], ["O", 0.6969, 0.4742, 0.786], ["O", 0.0478, 0.4496, 0.8225], ["O", 0.297, 0.9083, 0.2152], ["O", 0.6801, 0.4363, 0.0505], ["Ti", 0.4134, 0.9299, 0.8409], ["Ti", 0.5009, 0.7157, 0.7272], ["O", 0.512, 0.7745, 0.2094], ["O", 0.5928, 0.2885, 0.9315], ["Ti", 0.4249, 0.878, 0.3066], ["O", 0.8606, 0.3313, 0.6934], ["Ti", 0.7721, 0.932, 0.93], ["Ti", 0.4234, 0.4588, 0.3831], ["O", 0.7549, 0.8693, 0.7798], ["O", 0.8571, 0.6428, 0.7508], ["O", 0.6861, 0.3, 0.5445], ["O", 0.9311, 0.9793, 0.4418]]}, "run_times": ["r²SCAN and HSE06 on the channel's crystal in our DFT code (4 atoms): 11 s on 16 vCPUs (Intel Xeon).", "melt and quench of the insulator on the channel with PET-MAD, 10 runs (288 atoms): 1,422 to 3,079 s each on 16 vCPUs (AMD EPYC, Intel Xeon).", "r²SCAN relaxation of the stack in our DFT code, 10 runs (378 atoms): 471 to 1,401 s each on 16 vCPUs (AMD EPYC, Intel Xeon).", "melt, quench and vibrations of the glass with PET-MAD, on its energy's gradient, 6 runs (108 atoms): 4,303 to 5,772 s each on 4 vCPUs (AMD EPYC).", "r²SCAN relaxation of the glass in our DFT code, 6 runs (108 atoms): 199 to 371 s each on 16 vCPUs (AMD EPYC, Intel Xeon).", "levels of the glass in our DFT code, once with HSE06 and twice with dielectric-dependent PBE0, 6 runs (108 atoms): 349 to 1,099 s each on 16 vCPUs (AMD EPYC, Intel Xeon)."]}